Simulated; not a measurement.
{"step": "C2H2* → CHC* + H*", "face": "γ-TiAl(110)", "about": "Part of a network of reactions for the thermal atomic layer deposition of TiAl on itself. The slab was cut from the crystal at rev-vdW-DF2's lattice (a = 2.808, c = 4.064 Å), and is 8.4 Å thick, with its lowest 57% of atoms held and Al outermost. Its indices are those of the usual four-atom cell, whose a is √2 times that one. In rev-vdW-DF2 it had the lowest surface energy, by only 1 to 3%, of 8 endings of 5 low-index faces that aren't polar, each in its smallest cell, at chemical potentials midway between those of the film's equilibria with its two neighbouring solids. In rev-vdW-DF2's tests of this slab with Cl, CO and an adatom, a finer k-mesh than the energies' moved an energy of adsorption by up to 0.02 eV (1.3%), a wider cell (where the site was the same) by 0.02 eV (1.4%), and more held layers by 0.09 eV (6.0%), where the percentages are of those energies' mean size. The film is taken to be this form of the crystal, though it may grow in another, or be amorphous. The clean slab has no moment in rev-vdW-DF2, but r²SCAN+rVV10 has a magnetic state that is 5 meV an atom lower, which isn't used.", "method": "Plane-wave PAW DFT in our DFT code. rev-vdW-DF2 made the structures and vibrations, from starts that learned potentials proposed, and r²SCAN+rVV10, optB88-vdW and RPBE are single points on those structures. optB88-vdW is close kin to rev-vdW-DF2, so their agreement shows little, and RPBE has no dispersion, so it binds large fragments too weakly. A star marks what is adsorbed. Each fragment is alone in its cell on a clean face, where a film that grows is crowded and rough. Energies are electronic, with no zero-point energy unless they say so. The slab is Al48Ti36, with its lowest 48 atoms held, in a cell of 1.37 nm² by 22.5 Å, with a dipole correction. Its k-mesh is 2×2 shifted for structures and 3×3 for energies, which are extrapolated from a Gaussian smearing of 0.2 eV. Each energy had a search for lower electronic states. rev-vdW-DF2's also tested for a magnet, and the other methods have spin only where it found one. Wavenumbers are with the slab held still, so by the reduced mass the stretch of a bond to one of its atoms is too low, by up to about half where that atom is much the lighter. Reactants and products are each at their lowest found, and apart, from runs that aren't among those timed here. Free molecules and solids were relaxed in rev-vdW-DF2 too, in cells and meshes of their own, and each method has one cutoff for them and the slab. Atoms count as bonded within 1.22 times the sum of their covalent radii plus 0.1 Å, and hollows of different stacking aren't told apart.", "search": "The learned potential PET-MAD began 18 scans and 40 guesses with the bonds half made, and refined the lowest, which it also tried at 24 other places. Another learned potential climbed from 32 copies of the lowest tops. DFT tried 1 of the lowest paths, and a lower one may exist. Moves between sites and conformers are taken to be faster than the step. One calculator jumped between all these structures, which is the likely cause of any warning on its trajectory's energy.", "known_errors": ["Against 15 barriers of small molecules on Ru, Rh, Ir and NiAl, derived from measurements (three are those of functionals that match molecular beams, one of them RPBE), the mean absolute error was 0.41 eV (46% of the mean size) in rev-vdW-DF2, 0.50 (55%) in r²SCAN+rVV10, 0.35 (39%) in optB88-vdW and 0.16 (18%) in RPBE. On average rev-vdW-DF2 put the 7 from the gas 0.56 eV (77%) too low, the 5 splittings on the surface 0.29 eV (31%) too low and the 3 recombinations 0.28 eV (22%) too high. In rev-vdW-DF2, 29 differences between them of over 0.2 eV (0.87 on average) were 58% off, and 86% had the right sign. So rev-vdW-DF2 missed our pass mark (0.2 eV and 25%, with differences under 50% off and 85% right in sign). RPBE met it. Trends between faces are barely tested. No measured case had a halogen, a precursor or a large ligand, or was on Mo or a silicide.", "A random 162 steps were searched again on PET-MAD alone, about three times as hard and from another seed. In rev-vdW-DF2 its top was over 0.1 eV lower (about 14% of a typical barrier) in 24, and that much higher in 11. Only 10 of the lower ones were converged saddles that lead to the products, and those were at most 0.5 eV lower.", "As a test of the program alone, VASP made r²SCAN+rVV10 single points on the same structures for 1099 steps of smaller fragments without spin. Its barriers differed from our DFT code's by a mean 0.004 eV (0.6% of their mean size), and by at most 0.03."], "outcome": "The top is a saddle that was converged on DFT's forces, with a negative curvature along its mode. DFT relaxations from its two sides gave the structures before and after it. Those could stop at 0.05 eV/Å, so either may be a shelf and no true minimum.", "top_above_the_reactants_eV": {"rev-vdW-DF2": 0.51, "r²SCAN+rVV10": 0.57, "optB88-vdW": 0.54, "RPBE": 0.57, "range": "0.06 eV, 11% of their mean size (0.06 eV without RPBE)"}, "top_above_the_free_molecule_eV": {"rev-vdW-DF2": -2.15, "r²SCAN+rVV10": -2.28, "optB88-vdW": -2.06, "RPBE": -1.31, "range": "0.97 eV, 50% of their mean size (0.22 eV without RPBE)", "signs": "agree"}, "reaction_energy_eV": {"rev-vdW-DF2": -0.34, "r²SCAN+rVV10": -0.37, "optB88-vdW": -0.34, "RPBE": -0.24, "range": "0.13 eV, 40% of their mean size (0.03 eV without RPBE)", "signs": "agree"}, "rates": {"about": "By transition-state theory, at kT/h over the highest in free energy of the top and the two sides, with no tunnelling, diffusion or count of equivalent paths. Where two fragments meet, a constant is per site, and is to be multiplied by both coverages. The adsorbate's atoms vibrate harmonically on a rigid slab, with imaginary modes and those under 50 cm⁻¹ raised to that, which understates the entropy of what is loosely bound.", "°C": [200, 300, 400], "forward": {"rev-vdW-DF2_zero_point_change_to_the_top_eV": -0.14, "rev-vdW-DF2_prefactor_over_the_top_at_300_°C_per_s": "9.4e+12", "log10_rate_constant_per_s": {"rev-vdW-DF2": [9.0, 9.8, 10.3], "r²SCAN+rVV10": [8.4, 9.3, 9.9], "optB88-vdW": [8.7, 9.5, 10.1], "RPBE": [8.4, 9.2, 9.8], "range": [0.6, 0.6, 0.5], "range_without_RPBE": [0.6, 0.5, 0.4]}}, "backward": {"rev-vdW-DF2_zero_point_change_to_the_top_eV": -0.05, "rev-vdW-DF2_prefactor_over_the_top_at_300_°C_per_s": "1.2e+13", "log10_rate_constant_per_s": {"rev-vdW-DF2": [4.5, 6.0, 7.1], "r²SCAN+rVV10": [3.5, 5.3, 6.5], "optB88-vdW": [4.2, 5.8, 6.9], "RPBE": [4.9, 6.3, 7.4], "range": [1.4, 1.0, 0.9], "range_without_RPBE": [1.0, 0.7, 0.6]}}, "from_the_gas": {"about": "Of an ideal gas that is trapped at every collision, and then either leaves or takes this step, on 15 sites a nm².", "collisions_per_site_and_s_at_10_Pa": [16000.0, 14000.0, 13000.0], "log10_chance_per_collision": {"rev-vdW-DF2": [0.0, 0.0, 0.0], "r²SCAN+rVV10": [0.0, 0.0, 0.0], "optB88-vdW": [0.0, 0.0, 0.0], "RPBE": [0.0, 0.0, 0.0], "range": [0.0, 0.0, 0.0], "range_without_RPBE": [0.0, 0.0, 0.0]}}}, "in_rev-vdW-DF2": {"apart": {"C2H2*": "C to 2 Al and 1 Ti; C to 2 Al and 2 Ti", "CHC*": "C to 2 Al and 2 Ti; C to 2 Al and 1 Ti", "H*": "H to 1 Al and 2 Ti"}, "along_the_path": {"before": {"eV_against_the_top_on_the_structures_mesh": -0.52, "parting_C3–H4_Å": 1.1, "bonded": "C to 2 Al and 1 Ti; C to 2 Al and 2 Ti"}, "top": {"eV_against_the_top_on_the_structures_mesh": 0.0, "parting_C3–H4_Å": 1.61, "bonded": "C to 2 Al and 1 Ti; C to 2 Al and 2 Ti; H to 1 Al and 1 Ti"}, "after": {"eV_against_the_top_on_the_structures_mesh": -0.82, "parting_C3–H4_Å": 2.86, "bonded": "C to 2 Al and 1 Ti; C to 2 Al and 2 Ti; H to 1 Al and 2 Ti"}}, "at_the_top": {"bonds_to_the_slab_Å": {"C1–Al(s)": [2.01, 2.25], "C1–Ti(s)": [2.44], "C3–Ti(s)": [2.06, 2.11], "C3–Al(s)": [2.16, 2.45], "H4–Ti(s)": [1.82], "H4–Al(s)": [1.96]}, "own_bonds_Å": {"C1–H2": 1.1, "C1–C3": 1.43}, "bader_charge_e": -2.81, "bader_charges_e": {"C1": -1.16, "H2": 0.04, "C3": -1.22, "H4": -0.47}, "work_function_eV": {"clean": 4.29, "with_it": 4.13}, "d_band_centre_of_the_bonded_atoms_when_clean_eV": 1.13, "largest_move_of_a_slab_atom_Å": 0.55, "wavenumbers_cm-1": "808i 273 336 368 482 542 667 763 1026 1143 1403 2973", "structure_Å": "C1 0.00 0.00 0.90; H2 0.29 -0.46 1.86; C3 0.83 0.97 0.27; H4 0.18 2.43 0.42; Ti(s) 0.94 -0.43 -1.31; Al(s) -1.08 -1.74 -0.04; Al(s) -1.62 1.01 0.26; Ti(s) 0.93 2.37 -1.24; Al(s) 2.99 0.99 0.10; Al(s) -1.19 3.77 -0.01"}}, "notes": ["No barrier was sought between the gas and its adsorbed state."], "run_times": ["a search for a fragment's poses with the learned potential PET-MAD (88 atoms): 221 s on 16 vCPUs (AMD EPYC).", "a search for a step's saddles with the learned potential PET-MAD (88 atoms): 540 s on 16 vCPUs (Intel Xeon).", "rev-vdW-DF2 search for a saddle and its ends in our DFT code, with the learned potential PET-MAD choosing the steps (88 atoms): 585 s on 16 vCPUs (Intel Xeon).", "rev-vdW-DF2 relaxation of a slab in our DFT code (84 atoms): 24 s on 16 vCPUs (AMD EPYC).", "rev-vdW-DF2 single point on a slab in our DFT code, with a search for lower electronic states, 3 runs (84 to 88 atoms): 16 to 305 s each on 16 vCPUs (AMD EPYC).", "r²SCAN+rVV10 single point on a slab in our DFT code, with a search for lower electronic states, 2 runs (84 to 88 atoms): 80 to 260 s each on 16 vCPUs (AMD EPYC, Intel Xeon).", "optB88-vdW single point on a slab in our DFT code, with a search for lower electronic states, 2 runs (84 to 88 atoms): 35 to 55 s each on 16 vCPUs (AMD EPYC, Intel Xeon).", "RPBE single point on a slab in our DFT code, with a search for lower electronic states, 2 runs (84 to 88 atoms): 23 to 65 s each on 16 vCPUs (AMD EPYC).", "searches for saddles and their ends with a learned potential, and not DFT (88 atoms): 7 s on one shared H100.", "rev-vdW-DF2 force constants of an adsorbate by finite differences in our DFT code (88 atoms): 288 s on 16 vCPUs (AMD EPYC)."]}